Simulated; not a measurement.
{"series": "Re in place of Au at the dislocations of Au", "what_changes": "the dislocation", "about": "These values are gathered from the members' own records, and the series may have further members that aren't given here. A pair of members is compared in the methods that have both. The methods disagree on it if two put it in opposite orders, each by more than any stated margin, and it's otherwise too close to tell if one is within that margin. Signs are counted likewise. A percentage is null where the mean size is within the margin. Agreement between methods doesn't show that they're right.", "quantities": [{"quantity": "the binding energy at the best place found, in eV (positive for attraction)", "methods_and_checks": ["Plane-wave PAW DFT, on periodic arrays of dislocations 1 to 4 nm apart. PBEsol relaxed the structures, or RPBE those of Fe, Co and Ni, and the other methods are single points. This kind of calculation narrowly missed its check against measurements. r²SCAN gave 9 of 13 bindings within a factor of 1.5 (median error 18%), while H in Al, N in Fe, O in Ta and Ag in Al were 36 to 70% too weak. Differences between like cases had 13 of 16 signs right, but a median error of 53%, where 50% was allowed. That covers only the hosts Al, Fe, Ni, Cu, Ag, Ta and W."], "members": [{"member": "1/2⟨110⟩ 60° dislocation", "note": "Its record lists doubts.", "PBEsol": 0.01, "r²SCAN": 0.04, "RPBE": 0.05}, {"member": "1/2⟨110⟩ edge dislocation", "note": "Its record lists doubts.", "PBEsol": -0.02, "r²SCAN": -0.04, "RPBE": -0.02}], "agreement": {"margin": 0.03, "all methods": {"on_each_member's_sign": {"agree": 0, "disagree": 0, "too_close_to_tell": 2}, "on_each_pair's_order": {"agree": 0, "disagree": 0, "too_close_to_tell": 1}}, "r²SCAN against PBEsol": {"on_each_member's_sign": {"agree": 0, "disagree": 0, "too_close_to_tell": 2}, "on_each_pair's_order": {"agree": 0, "disagree": 0, "too_close_to_tell": 1}, "mean_difference": 0.005, "mean_absolute_difference_as_percent_of_the_mean_size": null, "mean_absolute_difference_in_changes_between_members_as_percent_of_their_mean_size": null}, "RPBE against PBEsol": {"on_each_member's_sign": {"agree": 0, "disagree": 0, "too_close_to_tell": 2}, "on_each_pair's_order": {"agree": 0, "disagree": 0, "too_close_to_tell": 1}, "mean_difference": 0.02, "mean_absolute_difference_as_percent_of_the_mean_size": null, "mean_absolute_difference_in_changes_between_members_as_percent_of_their_mean_size": null}}}]}